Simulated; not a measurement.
{"formula": "Bi2Sn6Se9", "space_group": "Cmcm", "property": "band gap", "method": {"name": "HSE06, without phonons or spin–orbit coupling", "program": "dft"}, "notes": ["Spin–orbit coupling, which is left out, may narrow or close this gap.", "In our tests on 266 insulators with bismuth, it took 0.45 eV off the gap in the median, and up to 1.7.", "Coordinates of k are in the reciprocal axes of the conventional cell."], "values": {"band_gap_eV": 0.35, "gap_type": "direct", "valence_top_at": "zone-boundary point k = (0, 1, 0)", "conduction_bottom_at": "zone-boundary point k = (0, 1, 0)", "least_direct_gap_eV": 0.35, "band_gap_with_spin_orbit_eV": null}, "structure": {"cell": {"a": 4.186, "b": 13.859, "c": 32.403}, "sites": [["Bi", "8f", 0, 0.4548, 0.117], ["Sn", "4a", 0, 0, 0], ["Sn", "4c", 0, 0.9168, 0.25], ["Sn", "8f", 0, 0.1755, 0.1745], ["Sn", "8f", 0, 0.2679, 0.5586], ["Se", "4c", 0, 0.276, 0.25], ["Se", "8f", 0, 0.0883, 0.0844], ["Se", "8f", 0, 0.1815, 0.641], ["Se", "8f", 0, 0.3628, 0.0291], ["Se", "8f", 0, 0.46, 0.6954]], "relaxed_in": "r²SCAN+rVV10", "starting_structure": "a calculated one from the Open Quantum Materials Database"}, "ground_state": {"method": "r²SCAN+rVV10", "program": "dft", "energy_above_hull_meV_per_atom": 34, "band_gap_eV": 0.21, "band_gap_with_spin_orbit_eV": 0.0, "magnetic_order": "none"}, "notes_on_the_results": {"notes": ["HSE06 with spin–orbit coupling gave no result. By the plan of the DFT code, the quick way to the hybrid's levels with spin–orbit coupling needs more memory than this cell's run had here, and no run with more gave a result. Another build or program may need far less."], "on_the_method": {"known_error": "In our tests on 27 semiconductors to which it gave under 1 eV, HSE06 missed the measured gap by 0.2 eV on average."}}, "run_times": {"this_property": ["HSE06 single point with band energies, 3 runs (34 atoms, 12 k-points): from 5.3 min (bands at 3 k-points) to 10 min (bands at 5 k-points) on 32 vCPUs, summing to 22 min.", "HSE06+SOC single point (34 atoms, 12 k-points): 2.8 h on 32 vCPUs (Intel Xeon).", "The DFT code, check of an input that wasn't run, unfinished: 48 s on 32 vCPUs (AMD EPYC).", "r²SCAN single point (34 atoms, 20 k-points): 86 s on 4 vCPUs (AMD EPYC).", "r²SCAN single point (34 atoms, 48 k-points): 39 s on 16 vCPUs (Intel Xeon).", "r²SCAN single point with band energies, 2 runs (34 atoms, 40 k-points): 87 s (bands at 70 k-points) and 88 s (bands at 44 k-points) on 16 vCPUs (AMD EPYC).", "r²SCAN+SOC single point with band energies (34 atoms, 27 k-points, with a search for the band edges over many further k-points): 1.9 h on 16 vCPUs (AMD EPYC).", "Together these used 133 vCPU-hours.", "Of these, the runs added for a study of the band edges with spin–orbit coupling (methods run: r²SCAN, r²SCAN+SOC) used 32 vCPU-hours.", "A calculation may also rest on runs that weren't added for it."]}}